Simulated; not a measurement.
{"formula": "As2Se3", "space_group": "C2/m", "property": "point defect", "of": {"defect": "interstitial As"}, "method": {"name": "HSE06 supercell at one k-point, with the atoms relaxed from where r²SCAN+rVV10 left them after a search in PBEsol, and corrected for its size, with r²SCAN+rVV10's changes of energy in a larger supercell of 100 atoms", "program": "VASP 6.6.1, with our DFT code for the band gap and the permittivities, and pydefect 0.10.1 for the correction", "known_error": "This sort of defect wasn't checked systematically, but donors' levels deeper than 0.1 eV were 0.3 eV from measured ones on average, and anion vacancies' 0.5 eV; those tests had no larger supercell and no relaxation in the hybrid."}, "notes": ["Charges from +3 to +1 were calculated, in a supercell of 50 atoms whose images lie 9.5 Å apart. There, at one mean-value k-point, away from Γ, VASP relaxed 27 defect structures with PBEsol, and then, with r²SCAN+rVV10, the best at each charge that the defect held. A relaxation stops, often at its first step in the second functional, once it is predicted to gain under 4 meV more in the first or 8 meV in the second, and that gain is counted. One that runs out of steps may have up to 50 meV left. The size correction (after Kumagai and Oba) uses a static permittivity of 13 to 99 by axis.", "Only its likeliest places were calculated, so a lower one may have been missed. Only the nearest neighbours are listed, so longer bonds may be left out.", "A shallow level's depth isn't the hybrid's own, since the model takes its mass and permittivity from the study in r²SCAN.", "The remaining notes are on the crystal's structure and ground state.", "The measured crystal that matches it was made under high pressure, and may be only metastable at normal pressure.", "A real form can lie above another if it is made at high pressure or temperature. DFT can also misrank two forms, as r²SCAN puts rutile above anatase, and hcp Co above bcc."], "caution": "Some of these results are doubtful; see the notes after them.", "structure": {"cell": {"a": 13.679, "b": 3.734, "c": 9.503, "beta": 94.74}, "sites": [["As", "4i", 0.1154, 0, 0.4328], ["As", "4i", 0.2955, 0, 0.8623], ["Se", "4i", 0.1309, 0, 0.9661], ["Se", "4i", 0.2728, 0, 0.3346], ["Se", "4i", 0.4665, 0, 0.7111]], "relaxed_in": "r²SCAN+rVV10", "starting_structure": "a measured one from the Crystallography Open Database"}, "values": {"host_band_gap_eV": 1.01, "stable_charges": null, "transition_levels": [{"charges": "+3/+2", "above_valence_band_eV": 1.0, "below_conduction_band_eV": 0.01, "kind": "shallow donor"}, {"charges": "+2/+1", "above_valence_band_eV": 1.01, "below_conduction_band_eV": 0.0, "kind": "shallow donor"}, {"charges": "+1/0", "above_valence_band_eV": null, "below_conduction_band_eV": null}]}, "ground_state": {"method": "r²SCAN+rVV10", "program": "our DFT code", "energy_above_hull_meV_per_atom": 14, "magnetic_order": "none"}, "notes_on_the_results": {"notes": ["VASP then relaxed the perfect cell and three of the defect's structures in HSE06, on the same lattice but without dispersion forces. The perfect cell's atoms moved by up to 0.03 Å, which gained 0.11 eV, and the defect's structures were given the same moves beforehand. The valence-band top is the perfect cell's highest level, moved by r²SCAN's step from its k-point to the true top. The gap of 1.01 eV is HSE06's by our DFT code on r²SCAN's structure, less the 0.05 eV by which relaxing narrowed it at the cell's k-point.", "The study in r²SCAN has these doubts. No charge more negative than +1 was calculated. The defect may rearrange again to take more carriers, so which of those are stable isn't known. The hybrid started only from its structures, so a level beside a charge of 0 isn't settled here either.", "With r²SCAN+rVV10, VASP also relaxed the states that are stable or nearly so in a larger supercell, of 100 atoms whose images lie 13.7 Å apart, and corrected them likewise. That changed their energies by +0.13 eV at +3, +0.23 eV at +2 and +0.33 eV at +1. HSE06 wasn't run in that cell, and its energies at those charges are given the same changes. A still larger cell might move a level by up to as much again, either way.", "As the Fermi level rises through the gap, the defect's charge seems to go from +3 to +2, then +1, then 0. (+3/+2) is shallow: no deeper state of its electron was found, and a hydrogen-like model with a calculated band mass of 0.18 free-electron masses binds it by roughly 0.01 eV. (+2/+1) is shallow: no deeper state of its electron was found, and a hydrogen-like model with a calculated band mass of 0.18 free-electron masses binds it by under 0.01 eV. (+1/0) is shallow: no supercell had that charge, and a hydrogen-like model with a calculated band mass of 0.18 free-electron masses binds it by under 0.01 eV. No negative state was found to be stable in the gap.", "Counting from the valence-band top, the study from r²SCAN+rVV10's energies, in HSE06's gap of 1.06 eV on r²SCAN's structure, has (+3/+1) at 0.82 eV; (+1/0) shallow, under 0.01 eV from the conduction-band bottom by a hydrogen-like model. Not all of that study's levels are settled.", "At a charge of +3, it has 4 Se at 2.42 to 2.93 Å.", "At a charge of +1 it can rearrange, but the best such structure that was found misses being stable by 0.13 eV where it comes nearest: it has 6 Se at 2.63 to 2.82 Å.", "The defect's own relaxation in HSE06 gained 0.22 eV at +3, 0.06 eV at +2 and 0.06 eV at +1.", "No run was made at a charge of 0, so a deeper state there isn't ruled out. No run was made at a negative charge, since the search stops where PBEsol shows no level of the defect's own for more electrons, so such a state isn't ruled out.", "The remaining notes are on the crystal's structure and ground state.", "The crystal lies 14 meV per atom above another structure of this formula, a measured one (COD 9011471) in space group P2_1/c, whose strongest bonds, judged by their lengths, form layers.", "At its size, the gap in r²SCAN+rVV10 is typically 20 to 40% too narrow, by our tests, and can be under half the real one."]}, "run_times": {"this_property": ["Our DFT code, r²SCAN single point, 2 runs (10 atoms): 6 s (40 k-points) and 14 s (160 k-points) on 4 vCPUs (AMD EPYC).", "Our DFT code, r²SCAN single point with band energies, 2 runs (10 atoms, 108 k-points): 7 s (bands at 67 k-points) and 11 s (bands at 157 k-points) on 16 vCPUs (AMD EPYC).", "Our DFT code, r²SCAN single point with band energies, 5 runs (10 atoms): from 9 s (108 k-points, bands at 10 k-points) to 18 s (108 k-points, bands at 55 k-points) on 4 vCPUs (AMD EPYC), summing to 65 s.", "Our DFT code, HSE06 single point with band energies (10 atoms, 81 k-points, bands at 13 k-points): 4.7 min on 16 vCPUs (AMD EPYC).", "Our DFT code, r²SCAN DFPT Γ-point phonons, permittivity and Born charges with their ground state (10 atoms, 108 k-points, 450-point k-mesh for the density and further k-points of its own for the field's response): 3.0 min on 16 vCPUs (AMD EPYC).", "pydefect, finite-size charge corrections, 36 runs: 2 to 4 s each on 4 vCPUs, summing to 1.7 min.", "Its runs, timed or not, include those on the perfect crystal, and the semilocal search for the defect's structures."]}}